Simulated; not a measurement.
{"formula": "Cs2Rb3Br5", "space_group": "C2/m", "property": "point defect", "of": {"defect": "interstitial Rb"}, "method": {"name": "HSE06 supercell at one k-point, with the atoms held where r²SCAN+rVV10 left them after a search in PBEsol, and corrected for its size", "program": "VASP 6.6.1, with our DFT code for the band gap and the permittivities, and pydefect 0.10.1 for the correction"}, "notes": ["Charges from +1 to −1 were calculated, in a supercell of 50 atoms whose images lie 12.7 Å apart. There, at one mean-value k-point, away from Γ, VASP relaxed six defect structures with PBEsol, and then, with r²SCAN+rVV10, the best at each charge that the defect held. A relaxation stops, often at its first step in the second functional, once it is predicted to gain under 4 meV more in the first or 8 meV in the second, and that gain is counted. One that runs out of steps may have up to 50 meV left. The size correction (after Kumagai and Oba) uses a static permittivity of 4.7 to 5.9 by axis.", "Only its likeliest places were calculated, so a lower one may have been missed. Only the nearest neighbours are listed, so longer bonds may be left out.", "The remaining notes are on the crystal's structure and ground state.", "The gap of a halide in r²SCAN+rVV10 is typically 25 to 35% too narrow, by our tests."], "caution": "Some of these results are doubtful; see the notes after them.", "values": {"host_band_gap_eV": 5.2, "stable_charges": [1, 0], "transition_levels": [{"charges": "+1/0", "above_valence_band_eV": 4.99, "below_conduction_band_eV": 0.21, "kind": "shallow donor"}]}, "structure": {"cell": {"a": 17.857, "b": 4.737, "c": 12.73, "beta": 126.7}, "sites": [["Cs", "4i", 0.17, 0, 0.7689], ["Rb", "2a", 0, 0, 0], ["Rb", "4i", 0.3864, 0, 0.6265], ["Br", "2d", 0, 0.5, 0.5], ["Br", "4i", 0.2076, 0, 0.3034], ["Br", "4i", 0.4027, 0, 0.0834]], "relaxed_in": "r²SCAN+rVV10", "starting_structure": "a calculated one from the Alexandria database"}, "ground_state": {"method": "r²SCAN+rVV10", "program": "our DFT code", "energy_above_hull_meV_per_atom": 54, "magnetic_order": "none"}, "notes_on_the_results": {"notes": ["VASP then ran HSE06 on two of the defect's structures and on the perfect cell, with the atoms held. Those are the states that were stable in r²SCAN or might become so, and the hybrid hasn't tested any other charge. The valence-band top is the perfect cell's highest level, moved by r²SCAN's step from its k-point to the true top, and the gap of 5.2 eV is HSE06's by our DFT code.", "As the Fermi level rises through the gap, the defect's charge goes from +1 to 0. (+1/0) is shallow: no deeper state of its electron was found, and a hydrogen-like model with a calculated band mass of 0.41 free-electron masses binds it by roughly 0.21 eV. No negative state was found to be stable in the gap.", "Counting from the valence-band top, the study from r²SCAN+rVV10's energies, in the same gap, has (+1/0) shallow, about 0.21 eV from the conduction-band bottom by a hydrogen-like model.", "At a charge of +1, it has 4 Br at 3.17 to 3.24 Å and 3 Cs at 3.53 to 3.73 Å.", "In HSE06 some of the charge is in a band at a charge of 0, so that state is left out.", "These further numbers aren't settled. A state at a charge of 0 isn't counted, since some of the charge is in a band. If it is counted, then by HSE06's own states, at +1 and 0, (+1/0) lies 0.08 eV below the conduction-band bottom. The energy of so spread an electron depends on the cell. At its one k-point, the perfect crystal's lowest empty level lies 0.32 eV above the conduction-band bottom, and the electron gains up to 0.06 eV by exchange with itself.", "A shallow level's depth isn't the hybrid's own, since the model takes its mass and permittivity from the study in r²SCAN. HSE06 often makes so wide a gap too narrow, by a few tenths of an eV or, in the widest, by over 2 eV, so levels may lie further from one edge or both than is given, and one just inside the true gap may be missed."], "on_the_method": {"known_error": "This sort of defect wasn't checked systematically, but donors' levels deeper than 0.1 eV were 0.3 eV from measured ones on average, and anion vacancies' 0.5 eV."}}, "run_times": {"this_property": ["Our DFT code, r²SCAN single point, 2 runs (10 atoms): 9 s (24 k-points) and 19 s (108 k-points) on 4 vCPUs (Intel Xeon).", "Our DFT code, r²SCAN single point with band energies (10 atoms, 24 k-points, bands at 74 k-points): 11 s on 16 vCPUs (Intel Xeon).", "Our DFT code, r²SCAN single point with band energies, 2 runs (10 atoms): 12 s (24 k-points, bands at 5 k-points) and 12 s (54 k-points, bands at 4 k-points) on 4 vCPUs (Intel Xeon).", "Our DFT code, HSE06 single point (10 atoms, 24 k-points): 62 s on 16 vCPUs (Intel Xeon).", "Our DFT code, r²SCAN DFPT Γ-point phonons, permittivity and Born charges with their ground state (10 atoms, 24 k-points, further k-points of its own for the field's response): 27 s on 16 vCPUs (Intel Xeon).", "pydefect, finite-size charge corrections, 7 runs: 2 s each on 4 vCPUs (AMD EPYC), summing to 14 s.", "Its runs, timed or not, include those on the perfect crystal, and the semilocal search for the defect's structures."]}}